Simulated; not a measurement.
{"fragment": "CC(O)O", "formula": "C2O2", "face": "Ir(211)", "about": "Part of a network of reactions for the thermal atomic layer deposition of Ir on itself. The slab was cut from the crystal at rev-vdW-DF2's lattice (a = 3.859 Å), and is 8.5 Å thick, with its lowest 50% of atoms held. It has (111) terraces three atoms wide, between (100) steps. In rev-vdW-DF2's tests of this slab with Cl, CO and an adatom, a finer k-mesh than the energies' moved an energy of adsorption by up to 0.008 eV (0.4%), a wider cell (where the site was the same) by 0.009 eV (0.5%), and more held layers by 0.02 eV (1.2%), where the percentages are of those energies' mean size.", "method": "Plane-wave PAW DFT. rev-vdW-DF2 made the structures and vibrations, from starts that learned potentials proposed, and r²SCAN+rVV10, optB88-vdW and RPBE are single points on those structures. optB88-vdW is close kin to rev-vdW-DF2, so their agreement shows little, and RPBE has no dispersion, so it binds large fragments too weakly. A star marks what is adsorbed. Each fragment is alone in its cell on a clean face, where a film that grows is crowded and rough. Energies are electronic, with no zero-point energy unless they say so. The slab is Ir72, with its lowest 36 atoms held, in a cell of 1.09 nm² by 25 Å, with a dipole correction. Its k-mesh is 2×2 shifted for structures and 3×3 shifted for energies, which are extrapolated from a Gaussian smearing of 0.2 eV. Each energy had a search for lower electronic states. rev-vdW-DF2's also tested for a magnet, and the other methods have spin only where it found one. Free molecules and solids were relaxed in rev-vdW-DF2 too, in cells and meshes of their own, and each method has one cutoff for them and the slab. Atoms count as bonded within 1.22 times the sum of their covalent radii plus 0.1 Å, and hollows of different stacking aren't told apart. Wavenumbers are with the slab held still, so by the reduced mass the stretch of a bond to one of its atoms is too low, by up to about half where that atom is much the lighter.", "search": "The learned potential PET-MAD relaxed 112 starts, which were made by docking it at random sites. It then tried 64 changes to the lowest. Another learned potential relaxed 144 more starts. DFT relaxed 5 of the proposed structures.", "known_errors": ["Against 9 binding energies of H, O and small molecules on Ru, Rh and Ir, derived from measurements, the mean absolute error was 0.33 eV (29% of the mean size) in rev-vdW-DF2, 0.49 (43%) in r²SCAN+rVV10, 0.33 (29%) in optB88-vdW and 0.29 (25%) in RPBE. In rev-vdW-DF2, all of them were too strong. RPBE's error is mostly that of NH₃ and two alkanes, which it binds too weakly or not at all. In rev-vdW-DF2, 7 differences between them of over 0.2 eV (0.61 on average) were 25% off, and 100% had the right sign. So rev-vdW-DF2 missed our pass mark (0.2 eV and 25%, with differences under 50% off and 85% right in sign). Trends between faces are barely tested. No measured case had a halogen, a precursor or a large ligand, or was on Mo or a compound.", "No measured case had B, Si, P, a bare cluster or a C–C scission, and the error in an energy of formation grows with each atom.", "A random 75 early fragments were searched again, about three times as hard and from another seed. In rev-vdW-DF2 that found a state over 0.1 eV lower (3% of a mean formation energy) in 6 of them, by at most 0.8 eV. The larger ones among them had had about 50 to 65 starts on PET-MAD, where later ones have 112."], "first_starts_that_became_something_else_on_PET-MAD": {"cyclo[C(O)CO]*": 2, "OCCO*": 1, "CO2* + C*": 1}, "formation_energy_eV": {"reaction": "2 CH4(g) + 2 H2O(g) → CC(O)O* + 6 H2(g)", "rev-vdW-DF2": 2.66, "r²SCAN+rVV10": 2.84, "optB88-vdW": 2.65, "RPBE": 3.83, "range": "1.18 eV, 39% of their mean size (0.19 eV without RPBE)", "signs": "agree"}, "in_rev-vdW-DF2": {"bonded": "C to 3 Ir; O to 2 Ir", "bonds_to_the_slab_Å": {"C1–Ir(s)": [1.99, 2.04, 2.04], "O4–Ir(s)": [2.14, 2.14]}, "own_bonds_Å": {"C1–C2": 1.48, "C2–O3": 1.2, "C2–O4": 1.41}, "bader_charge_e": -0.88, "bader_charges_e": {"C1": -0.36, "C2": 1.49, "O3": -1.06, "O4": -0.93}, "work_function_eV": {"clean": 5.53, "with_it": 6.01}, "d_band_centre_of_the_bonded_atoms_when_clean_eV": -2.1, "largest_move_of_a_slab_atom_Å": 0.11, "wavenumbers_cm-1": "55 193 247 311 332 424 636 658 714 820 1091 1738", "poses_and_their_eV_above_it_on_the_structures_mesh": [["C to 3 Ir; O to 2 Ir", 0.0], ["C to 3 Ir; C to 2 Ir; O to 1 Ir (×2)", 0.14], ["C to 4 Ir; O to 1 Ir", 0.24], ["C to 3 Ir; O to 1 Ir", 0.25], ["C to 3 Ir; O to 1 Ir", 0.46]], "structure_Å": "C1 0.00 0.00 0.15; C2 -0.37 -0.47 1.51; O3 0.00 -0.02 2.55; O4 -1.27 -1.55 1.46; Ir(s) -1.35 0.55 -1.27; Ir(s) 0.81 -1.22 -1.27; Ir(s) 1.16 1.42 -0.62; Ir(s) -0.67 -3.05 0.05; Ir(s) -2.86 -1.26 0.05"}, "run_times": ["a search for a fragment's poses with the learned potential PET-MAD (76 atoms): 512 s on 16 vCPUs (AMD EPYC).", "relaxations with a learned potential, and not DFT (76 atoms): 20 s on one shared H100.", "rev-vdW-DF2 relaxation of a slab, 6 runs (72 to 76 atoms): 37 to 135 s each on 16 vCPUs (AMD EPYC, Intel Xeon).", "rev-vdW-DF2 single point on a slab, with a search for lower electronic states, 3 runs (72 to 76 atoms): 23 to 610 s each on 16 vCPUs (AMD EPYC, Intel Xeon).", "r²SCAN+rVV10 single point on a slab, with a search for lower electronic states, 2 runs (72 to 76 atoms): 120 to 186 s each on 16 vCPUs (AMD EPYC).", "optB88-vdW single point on a slab, with a search for lower electronic states, 2 runs (72 to 76 atoms): 48 to 183 s each on 16 vCPUs (AMD EPYC, Intel Xeon).", "RPBE single point on a slab, with a search for lower electronic states, 2 runs (72 to 76 atoms): 37 to 43 s each on 16 vCPUs (AMD EPYC).", "rev-vdW-DF2 force constants of an adsorbate by finite differences in the DFT code (76 atoms): 996 s on 16 vCPUs (Intel Xeon)."]}